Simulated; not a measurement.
{"subject": "A step of wet etching: the Ge–Si bond of GeH₂(OH)–SiH₃, attacked in water by HF₂⁻ with NH₄⁺, with 3 further water molecules", "context": "The cluster is a free molecule that stands for one site of SiGe, with no lattice to hold it. The etchant is met in buffered HF. Clusters and etchants are crossed systematically, so this needn't be a workable etch, and one step's rate isn't a film's etch rate.", "cluster_smiles": "[OH][GeH2:1][SiH3:2]", "etchant_smiles": "[F-:3].F.[NH4+]", "numbered_atoms": "1 is the centre, 2 leaves it, and 3 or an atom like it attacks. Protons on N, O, S and halogens are free to move, so the names are of the starting forms.", "total_charge": 0, "method": {"search": "A learned potential (OrbMol-v2), with a correction for the solvent that we fitted to DFT, searched at random for the complexes, intermediates and saddles, with protons passing directly or by way of the other molecules. It kept only paths on which the named etchant breaks the named bond, though a water may bind the centre too, and which leave the cluster's other bonds whole. So an attack by another of the molecules, on another bond or on a capping group may be faster. Most of that search ran on a quicker network that we taught to copy the potential, which then refined the lowest. All structures are closed shells, so no path by way of radicals, or of the solid's own electrons and holes, was searched.", "structures_and_vibrations": "B3LYP-D4 in PySCF, in a C-PCM continuum of water with SMD's radii (but at least 2 Å for metals), then converged the lowest candidates, followed each saddle downhill to both its ends by relaxations in short steps, and gave the vibrations, by differences of its forces. Its basis is def2-SVP on H to F, and def2-TZVP on heavier atoms without the main groups' f functions, with diffuse functions on N, chalcogens and halogens. Every structure, vibration and energy here is from DFT or beyond. ", "energies": "Final energies are single points by PySCF, in the def2-TZVPD basis with density fitting, in SMD's continuum of water at 25 °C, with SMD18's radii for Br and I and at least 2 Å for each metal. Elements past Kr have def2's scalar-relativistic core potentials, and there is no other relativity, no spin–orbit coupling and no counterpoise correction. The second continuum is C-PCM, with 1.2 times the van der Waals radii (1.32 Å for H, and at least 2.4 Å for metals) and no surface tensions. The values in a vacuum are on the same structures. There most ions with two or more negative charges don't bind their last electrons, which only the basis holds in. CCSD(T) is a composite estimate of its basis limit in a vacuum, with ωB97M-V's solvation energy added: Hartree–Fock in quadruple zeta, MP2's correlation extrapolated from triple and quadruple zeta (both by PySCF), and Psi4's DLPNO-CCSD(T) less its local MP2 in triple zeta, with its normal cut-offs, but for a tight one on pairs and looser ones on triples. The bases are jun-cc-pV(n+d)Z for H, B to F and Al to Cl, cc-pwCVnZ for the d block, and aug-cc-pwCVnZ less its highest diffuse shell for the heavier p block, with core potentials from Cu on. The d block's outer cores and the heavier p block's d shells are correlated, and other cores are frozen. On 14 small reactions of ours, the local approximation was 0.014 eV (0.6% of their mean size) from canonical CCSD(T) on average, and at most 0.04 eV (3%), and bound every complex a little too weakly.", "charges_and_bond_orders": "Charges, Wiberg's bond orders (both in intrinsic atomic orbitals) and frontier levels are ωB97M-V's in SMD. Atoms are numbered by their lines in that point's own structure, and angles are in degrees.", "free_energies": "A free energy adds to each method's energy the zero-point and thermal terms of a rigid rotor and harmonic oscillator, with Grimme's free-rotor entropy for soft modes, at 1 mol/L. Each state is the lowest arrangement that was found for it, with no symmetry number or entropy of conformers, so values are for one bond. Changes of conformer and of hydrogen bonds, the moves of protons away from an intermediate's centre or within the reactants' and products' complexes, and a metal's uptake of water are all taken to be fast.", "barriers_and_rates": "The barrier is the largest rise in free energy along the path, from the separate reactants, their complex, or any intermediate that is reached before that rise's top. B3LYP-D4, with estimated thermal terms, judges which minima off the path are so reached. But where such a minimum seemed deep enough to raise the barrier, and its way in lay within about 30 kJ/mol of that top, ωB97M-V at 25 °C settles it for all methods. Every method's barrier is along the path that is lowest by ωB97M-V, which needn't be its own lowest. Rates are Eyring's, with no tunnelling or recrossing. The continuum is that of pure water at 25 °C at every temperature, which is a rough stand-in for a hot or concentrated bath, and its own entropy is counted in the energy. Bringing molecules together costs a gas's entropy here, so a barrier from the separate reactants probably grows too fast with temperature, by roughly 15 kJ/mol in 100 K, and these rates give no reliable activation energy."}, "known_errors": "These calculations missed their check against measurements, in every method. On 31 measured rates of molecules in water, ωB97M-V's barriers are 13 kJ/mol (17%) off on average, which is over a hundredfold in rate. It orders 49 of 53 clearly different pairs of molecules' rates rightly, but its differences are about as far off as the measured ones are large. Against 19 etch rates of Si, Ge and their compounds, each taken as one site's barrier, it's 27 kJ/mol (30%) off, and orders only 16 of 21 clear pairs rightly, so it doesn't predict selectivities. Its 22 activation energies are 30 kJ/mol (51%) too low on average. No molecule tested an oxidation, fluoride's attack on Si, or any bond of Si or Ge but Si–O, and nothing tested HfO₂, ZrO₂, a low-k film or any III–V compound but AlN. For bonds of Ge, ωB97M-V rightly makes SiGe slower than Si in TMAH, but with a barrier 40 kJ/mol (46%) too high. That of Ge in H₂O₂ is 57 (83%) too high, which wrongly makes it slower than Si there, though it really etches far faster. In our own tests, three new searches in place of the one, with an earlier and less thorough way of following them up, moved 102 barriers by 4 kJ/mol (6%) on average, 13 of them by over 10, and by at most 26. Converging and vibrating the structures again in a triple-zeta basis on every atom moved 21 smaller cases' barriers by 1.2 kJ/mol (1.4%) on average, and by at most 4. The forces leave out the grid's response. Adding it, on a finer grid, moved 34 structures' free energies by 0.3 kJ/mol on average (0.4% of a typical barrier), and by at most 3.", "separate_reactants": {"about": "The zero of every level is the cluster alone at 1 mol/L, and the etchant together with its waters at 1 mol/L, each in the continuum. That leaves out the coming together of HF₂⁻ and NH₄⁺ from a dilute bath, whose free energy is +11 kJ/mol by ωB97M-V at 1 mol/L, from three waters round each.", "cluster": {"centre": "Ge2", "centre's_charge": 0.67, "centre's_neighbours": [{"atoms": "Ge2–Si3", "group": "SiH₃, which leaves", "length_ang": 2.39, "bond_order": 0.98, "charge": 0.43}, {"atoms": "Ge2–O1", "group": "OH", "length_ang": 1.836, "bond_order": 0.74, "charge": -0.9, "hydrogen_bonds_accepted": 0, "angle_from_the_leaving_atom": 104}, {"atoms": "Ge2–H5", "group": "H", "length_ang": 1.544, "bond_order": 0.93, "charge": -0.11, "angle_from_the_leaving_atom": 114}, {"atoms": "Ge2–H6", "group": "H", "length_ang": 1.544, "bond_order": 0.93, "charge": -0.11, "angle_from_the_leaving_atom": 114}], "highest_filled_eV": -10.157, "lowest_empty_eV": 1.017}, "etchant_with_its_waters": {"molecules": "HF₂⁻ + NH₄⁺ + 3 H₂O", "highest_filled_eV": -11.541}}, "mechanism": "direct: no adduct of the new group was found to lie on the path", "lowest_path_found": [{"point": "the reactants' complex", "molecules": "GeSiH₆O + HF₂⁻ + NH₄⁺ + 3 H₂O", "free_energy_at_25_C_kJ_per_mol": {"ωB97M-V": 22.8, "PBE0-D3(BJ)": 16.6, "r²SCAN-D4": 18.0, "LC-ωPBE-D3(BJ)": 21.7, "ωB97M-V in C-PCM": 25.2}, "energy_without_thermal_terms_by_ωB97M-V_kJ_per_mol": -34.5, "centre": "Ge2", "centre's_charge": 0.66, "centre's_neighbours": [{"atoms": "Ge2–Si3", "group": "SiH₃, which leaves", "length_ang": 2.397, "bond_order": 0.97, "charge": 0.41}, {"atoms": "Ge2–O1", "group": "OH", "length_ang": 1.835, "bond_order": 0.73, "charge": -0.86, "hydrogen_bonds_accepted": 1, "angle_from_the_leaving_atom": 109}, {"atoms": "Ge2–H11", "group": "H", "length_ang": 1.542, "bond_order": 0.94, "charge": -0.1, "angle_from_the_leaving_atom": 113}, {"atoms": "Ge2–H12", "group": "H", "length_ang": 1.542, "bond_order": 0.94, "charge": -0.1, "angle_from_the_leaving_atom": 113}]}, {"point": "saddle 1", "what": "Between the two ends of its descents, Ge2–F4 forms, Ge2–Si3 breaks and H16 moves from F5 to Si3.", "unstable_mode_per_cm": "100i", "that_mode_mostly_changes": ["Ge2–Si3", "Si3–H16"], "free_energy_at_25_C_kJ_per_mol": {"ωB97M-V": 150.4, "PBE0-D3(BJ)": 147.6, "r²SCAN-D4": 142.8, "LC-ωPBE-D3(BJ)": 162.8, "ωB97M-V in C-PCM": 153.3}, "energy_without_thermal_terms_by_ωB97M-V_kJ_per_mol": 95.8, "centre": "Ge2", "centre's_charge": 1.13, "centre's_neighbours": [{"atoms": "Ge2–Si3", "group": "SiH₃, which leaves", "length_ang": 3.097, "bond_order": 0.26, "charge": -0.07}, {"atoms": "Ge2–O1", "group": "OH", "length_ang": 1.813, "bond_order": 0.73, "charge": -0.84, "hydrogen_bonds_accepted": 1, "angle_from_the_leaving_atom": 91}, {"atoms": "Ge2–F4", "group": "F", "length_ang": 1.852, "bond_order": 0.5, "charge": -0.6, "hydrogen_bonds_accepted": 1, "angle_from_the_leaving_atom": 165}, {"atoms": "Ge2–H11", "group": "H", "length_ang": 1.527, "bond_order": 0.89, "charge": -0.08, "angle_from_the_leaving_atom": 67}, {"atoms": "Ge2–H12", "group": "H", "length_ang": 1.523, "bond_order": 0.9, "charge": -0.1, "angle_from_the_leaving_atom": 93}], "other_changing_bonds": [{"atoms": "Si3–H16", "length_ang": 2.027, "bond_order": 0.33}, {"atoms": "F5–H16", "length_ang": 1.041, "bond_order": 0.51}]}, {"point": "the products' complex", "molecules": "GeH₃OF₂⁻ + SiH₄ + NH₄⁺ + 3 H₂O", "free_energy_at_25_C_kJ_per_mol": {"ωB97M-V": -18.6, "PBE0-D3(BJ)": 2.6, "r²SCAN-D4": -12.7, "LC-ωPBE-D3(BJ)": -6.8, "ωB97M-V in C-PCM": -17.3}, "energy_without_thermal_terms_by_ωB97M-V_kJ_per_mol": -71.6, "centre": "Ge2", "centre's_charge": 1.23, "centre's_neighbours": [{"atoms": "Ge2–Si3", "group": "SiH₄, which leaves", "length_ang": 4.373, "bond_order": 0, "charge": 0.57}, {"atoms": "Ge2–O1", "group": "OH", "length_ang": 1.83, "bond_order": 0.7, "charge": -0.86, "hydrogen_bonds_accepted": 1}, {"atoms": "Ge2–F4", "group": "F", "length_ang": 1.959, "bond_order": 0.39, "charge": -0.65, "hydrogen_bonds_accepted": 1}, {"atoms": "Ge2–F5", "group": "F", "length_ang": 1.939, "bond_order": 0.41, "charge": -0.65, "hydrogen_bonds_accepted": 1}, {"atoms": "Ge2–H11", "group": "H", "length_ang": 1.528, "bond_order": 0.89, "charge": -0.14}, {"atoms": "Ge2–H12", "group": "H", "length_ang": 1.528, "bond_order": 0.9, "charge": -0.12}]}], "barrier": {"at_25_C_kJ_per_mol": {"ωB97M-V": 150.4, "PBE0-D3(BJ)": 147.6, "r²SCAN-D4": 142.8, "LC-ωPBE-D3(BJ)": 162.8, "ωB97M-V in C-PCM": 153.3}, "range_over_the_methods_kJ_per_mol": 20.0, "that_range_as_percent_of_ωB97M-V's_barrier": 13, "by_ωB97M-V_it_runs": "from the separate reactants to saddle 1", "its_parts_by_ωB97M-V_kJ_per_mol": {"energy_in_a_vacuum": 81.2, "the_continuum": 14.6, "zero_point_energy": 3.4, "thermal_enthalpy": 0.2, "minus_T_times_entropy": 51.1}, "the_same_rise_by_the_structures'_B3LYP-D4_kJ_per_mol": 164.8}, "rates": [{"celsius": 25, "barrier_by_ωB97M-V_kJ_per_mol": 150.4, "log10_of_the_rate_per_second_with_1_mol_per_L_of_etchant_with_its_parts_together": {"ωB97M-V": -13.6, "PBE0-D3(BJ)": -13.1, "r²SCAN-D4": -12.2, "LC-ωPBE-D3(BJ)": -15.7, "ωB97M-V in C-PCM": -14.1}}, {"celsius": 80, "barrier_by_ωB97M-V_kJ_per_mol": 160.1, "log10_of_the_rate_per_second_with_1_mol_per_L_of_etchant_with_its_parts_together": {"ωB97M-V": -10.8, "PBE0-D3(BJ)": -10.4, "r²SCAN-D4": -9.7, "LC-ωPBE-D3(BJ)": -12.6, "ωB97M-V in C-PCM": -11.2}}], "another_path": {"mechanism": "associative: the centre takes a new group, and the bond breaks afterwards", "points": ["the reactants' complex", {"point": "held point 1", "what": "No lower saddle was found for this part, in which Ge2–F4 forms. In its place this is the structure relaxed with Ge2–F4 held apart, from which DFT falls to the bonded side when it's let go.", "force_left_on_that_bond_eV_per_ang": 0.08, "free_energy_at_25_C_kJ_per_mol": {"ωB97M-V": 44.9, "PBE0-D3(BJ)": 44.2, "r²SCAN-D4": 45.0, "LC-ωPBE-D3(BJ)": 41.8, "ωB97M-V in C-PCM": 55.2}, "energy_without_thermal_terms_by_ωB97M-V_kJ_per_mol": -6.5, "centre": "Ge2", "centre's_charge": 0.65, "centre's_neighbours": [{"atoms": "Ge2–Si3", "group": "SiH₃, which leaves", "length_ang": 2.395, "bond_order": 0.97, "charge": 0.42}, {"atoms": "Ge2–O1", "group": "OH", "length_ang": 1.867, "bond_order": 0.67, "charge": -0.8, "hydrogen_bonds_accepted": 1, "angle_from_the_leaving_atom": 108}, {"atoms": "Ge2–F4", "group": "F", "length_ang": 3.367, "bond_order": 0, "charge": -0.69, "hydrogen_bonds_accepted": 3, "angle_from_the_leaving_atom": 65}, {"atoms": "Ge2–H11", "group": "H", "length_ang": 1.541, "bond_order": 0.94, "charge": -0.09, "angle_from_the_leaving_atom": 115}, {"atoms": "Ge2–H12", "group": "H", "length_ang": 1.534, "bond_order": 0.96, "charge": -0.08, "angle_from_the_leaving_atom": 117}]}, {"point": "intermediate 1", "what": "an adduct", "molecules": "GeSiH₆OF⁻ + HF + NH₄⁺ + 3 H₂O", "free_energy_at_25_C_kJ_per_mol": {"ωB97M-V": 30.9, "PBE0-D3(BJ)": 32.5, "r²SCAN-D4": 29.8, "LC-ωPBE-D3(BJ)": 29.9, "ωB97M-V in C-PCM": 33.8}, "energy_without_thermal_terms_by_ωB97M-V_kJ_per_mol": -17.5, "centre": "Ge2", "centre's_charge": 0.64, "centre's_neighbours": [{"atoms": "Ge2–Si3", "group": "SiH₃, which leaves", "length_ang": 2.385, "bond_order": 0.97, "charge": 0.42}, {"atoms": "Ge2–O1", "group": "OH", "length_ang": 1.919, "bond_order": 0.58, "charge": -0.81, "hydrogen_bonds_accepted": 1, "angle_from_the_leaving_atom": 104}, {"atoms": "Ge2–F4", "group": "F", "length_ang": 2.443, "bond_order": 0.14, "charge": -0.64, "hydrogen_bonds_accepted": 3, "angle_from_the_leaving_atom": 78}, {"atoms": "Ge2–H11", "group": "H", "length_ang": 1.534, "bond_order": 0.95, "charge": -0.09, "angle_from_the_leaving_atom": 118}, {"atoms": "Ge2–H12", "group": "H", "length_ang": 1.532, "bond_order": 0.95, "charge": -0.09, "angle_from_the_leaving_atom": 118}]}, {"point": "saddle 2", "what": "Between the two ends of its descents, Ge2–Si3 breaks.", "unstable_mode_per_cm": "50i", "that_mode_mostly_changes": ["Ge2–Si3"], "free_energy_at_25_C_kJ_per_mol": {"ωB97M-V": 151.2, "PBE0-D3(BJ)": 147.0, "r²SCAN-D4": 147.8, "LC-ωPBE-D3(BJ)": 162.3, "ωB97M-V in C-PCM": 156.2}, "energy_without_thermal_terms_by_ωB97M-V_kJ_per_mol": 103.3, "centre": "Ge2", "centre's_charge": 1.24, "centre's_neighbours": [{"atoms": "Ge2–Si3", "group": "SiH₃, which leaves", "length_ang": 3.706, "bond_order": 0.07, "charge": -0.29}, {"atoms": "Ge2–O1", "group": "OH", "length_ang": 1.806, "bond_order": 0.73, "charge": -0.85, "hydrogen_bonds_accepted": 1, "angle_from_the_leaving_atom": 64}, {"atoms": "Ge2–F4", "group": "F", "length_ang": 1.793, "bond_order": 0.6, "charge": -0.6, "hydrogen_bonds_accepted": 0, "angle_from_the_leaving_atom": 163}, {"atoms": "Ge2–H11", "group": "H", "length_ang": 1.526, "bond_order": 0.9, "charge": -0.1, "angle_from_the_leaving_atom": 80}, {"atoms": "Ge2–H12", "group": "H", "length_ang": 1.528, "bond_order": 0.91, "charge": -0.1, "angle_from_the_leaving_atom": 86}]}, {"point": "intermediate 2", "what": "an intermediate with the bond broken and a new group on the centre", "molecules": "GeH₃OF + SiH₃⁻ + HF + NH₄⁺ + 3 H₂O", "free_energy_at_25_C_kJ_per_mol": {"ωB97M-V": 142.5, "PBE0-D3(BJ)": 136.9, "r²SCAN-D4": 135.0, "LC-ωPBE-D3(BJ)": 155.7, "ωB97M-V in C-PCM": 145.1}, "energy_without_thermal_terms_by_ωB97M-V_kJ_per_mol": 94.0, "centre": "Ge2", "centre's_charge": 1.23, "centre's_neighbours": [{"atoms": "Ge2–Si3", "group": "SiH₃, which leaves", "length_ang": 4.255, "bond_order": 0, "charge": -0.25}, {"atoms": "Ge2–O1", "group": "OH", "length_ang": 1.78, "bond_order": 0.82, "charge": -0.85, "hydrogen_bonds_accepted": 1, "angle_from_the_leaving_atom": 45}, {"atoms": "Ge2–F4", "group": "F", "length_ang": 1.816, "bond_order": 0.56, "charge": -0.58, "hydrogen_bonds_accepted": 1, "angle_from_the_leaving_atom": 91}, {"atoms": "Ge2–H11", "group": "H", "length_ang": 1.525, "bond_order": 0.92, "charge": -0.09, "angle_from_the_leaving_atom": 75}, {"atoms": "Ge2–H12", "group": "H", "length_ang": 1.523, "bond_order": 0.93, "charge": -0.08, "angle_from_the_leaving_atom": 153}]}, {"point": "saddle 3", "what": "Between the two ends of its descents, H10 moves from O1 to Si3, H23 moves from O8 to O1 and H24 moves from F5 to O8.", "unstable_mode_per_cm": "1078i", "that_mode_mostly_changes": ["O1–H10", "Si3–H10"], "free_energy_at_25_C_kJ_per_mol": {"ωB97M-V": 149.8, "PBE0-D3(BJ)": 138.2, "r²SCAN-D4": 129.4, "LC-ωPBE-D3(BJ)": 156.8, "ωB97M-V in C-PCM": 151.6}, "energy_without_thermal_terms_by_ωB97M-V_kJ_per_mol": 111.3, "centre": "Ge2", "centre's_charge": 1.21, "centre's_neighbours": [{"atoms": "Ge2–Si3", "group": "SiH₃, which leaves", "length_ang": 4.154, "bond_order": 0, "charge": -0.04}, {"atoms": "Ge2–O1", "group": "OH", "length_ang": 1.762, "bond_order": 0.88, "charge": -0.89, "hydrogen_bonds_accepted": 1, "angle_from_the_leaving_atom": 42}, {"atoms": "Ge2–F4", "group": "F", "length_ang": 1.827, "bond_order": 0.54, "charge": -0.59, "hydrogen_bonds_accepted": 1, "angle_from_the_leaving_atom": 94}, {"atoms": "Ge2–H11", "group": "H", "length_ang": 1.529, "bond_order": 0.91, "charge": -0.1, "angle_from_the_leaving_atom": 76}, {"atoms": "Ge2–H12", "group": "H", "length_ang": 1.528, "bond_order": 0.92, "charge": -0.09, "angle_from_the_leaving_atom": 152}], "other_changing_bonds": [{"atoms": "O1–H10", "length_ang": 1.198, "bond_order": 0.43}, {"atoms": "O1–H23", "length_ang": 1.528, "bond_order": 0.19}, {"atoms": "Si3–H10", "length_ang": 1.878, "bond_order": 0.5}, {"atoms": "F5–H24", "length_ang": 1.239, "bond_order": 0.33}, {"atoms": "O8–H23", "length_ang": 1.029, "bond_order": 0.65}, {"atoms": "O8–H24", "length_ang": 1.124, "bond_order": 0.51}]}, "the products' complex"], "barrier_at_25_C_kJ_per_mol": {"ωB97M-V": 151.2, "PBE0-D3(BJ)": 147.0, "r²SCAN-D4": 147.8, "LC-ωPBE-D3(BJ)": 162.3, "ωB97M-V in C-PCM": 156.2}}, "other_minima": [{"point": "intermediate 3", "what": "an adduct", "molecules": "GeSiH₇OF + F⁻ + NH₄⁺ + 3 H₂O", "free_energy_at_25_C_kJ_per_mol": {"ωB97M-V": 19.5, "PBE0-D3(BJ)": 23.5, "r²SCAN-D4": 18.6, "LC-ωPBE-D3(BJ)": 23.4, "ωB97M-V in C-PCM": 19.5}, "energy_without_thermal_terms_by_ωB97M-V_kJ_per_mol": -44.7, "centre": "Ge2", "centre's_charge": 0.68, "centre's_neighbours": [{"atoms": "Ge2–Si3", "group": "SiH₃, which leaves", "length_ang": 2.388, "bond_order": 0.98, "charge": 0.43}, {"atoms": "Ge2–O1", "group": "OH₂", "length_ang": 2.307, "bond_order": 0.26, "charge": -0.75, "hydrogen_bonds_accepted": 0, "angle_from_the_leaving_atom": 92}, {"atoms": "Ge2–F4", "group": "F", "length_ang": 1.933, "bond_order": 0.42, "charge": -0.64, "hydrogen_bonds_accepted": 1, "angle_from_the_leaving_atom": 92}, {"atoms": "Ge2–H11", "group": "H", "length_ang": 1.533, "bond_order": 0.94, "charge": -0.09, "angle_from_the_leaving_atom": 120}, {"atoms": "Ge2–H12", "group": "H", "length_ang": 1.528, "bond_order": 0.94, "charge": -0.1, "angle_from_the_leaving_atom": 123}]}], "net_reaction": {"about": "That bond's reaction with the neutral reagent, between separate molecules in the continuum with no explicit water, each at 1 mol/L but for water, which is pure. Against eight measured equilibria, ωB97M-V's net reactions are 28 kJ/mol (109%) too favourable for the four in which HF replaces a borate's OH, and 6 (47%) off on average for the rest. Against the NBS tables (Wagman et al., J. Phys. Chem. Ref. Data 11, Suppl. 2, 1982), ωB97M-V in SMD hydrates a lone HF 14 kJ/mol (43%) too weakly, and a water 4 kJ/mol (16%) too strongly, which by itself makes the side with HF too high.", "smiles": "F + [OH][GeH2][SiH3] >> [OH][GeH2][F] + [SiH4]", "free_energy_at_25_C_kJ_per_mol": {"ωB97M-V": -67.6, "PBE0-D3(BJ)": -51.2, "r²SCAN-D4": -65.3, "LC-ωPBE-D3(BJ)": -59.5, "CCSD(T)": -58.4, "ωB97M-V in C-PCM": -63.5}, "energy_without_thermal_terms_by_ωB97M-V_kJ_per_mol": -61.8}, "other_saddles_or_held_points": {"about": "These are the structures' own B3LYP-D4 energies, with no thermal terms, above the reactants' complex. None is on the paths above.", "list": [{"between": ["the reactants' complex", "intermediate 3"], "is_a_saddle": false, "energy_kJ_per_mol": 34.3, "changing_bonds_ang": ["Ge–F 3.37"]}, {"between": ["the reactants' complex", "an adduct"], "is_a_saddle": true, "energy_kJ_per_mol": 75.5, "changing_bonds_ang": ["Ge–N 3.16"]}, {"between": ["the reactants' complex", "an adduct"], "is_a_saddle": false, "energy_kJ_per_mol": 81.4, "changing_bonds_ang": ["Ge–N 3.91"]}, {"between": ["the reactants' complex", "intermediate 2"], "is_a_saddle": true, "energy_kJ_per_mol": 150.5, "changing_bonds_ang": ["Ge–Si 3.60"]}]}, "starts_in_the_search": 8605, "series": ["Ge–SiH₃, with H or OH on the centre, in which what changes is the number of OH groups on the centre", "MH₂(OH)–M′H₃, in which what changes is the elements M and M′", "GeH₂(OH)–SiH₃ with each etchant"], "structures_ang": {"the separate cluster": ["O 0.934 -1.454 -1.025", "Ge 0.444 0.295 -0.756", "Si -0.856 0.219 1.249", "H 1.469 -1.551 -1.828", "H -0.347 0.748 -2.002", "H 1.740 1.126 -0.638", "H -2.026 -0.675 1.054", "H -1.332 1.587 1.578", "H -0.026 -0.295 2.367"], "the reactants' complex": ["O -2.061 -0.067 0.439", "Ge -2.365 0.546 -1.264", "Si -0.751 2.246 -1.763", "F -0.818 -2.426 0.419", "F 0.597 -2.657 2.223", "N 1.811 -0.138 1.887", "O 2.652 -0.292 -0.812", "O 0.608 -1.844 -1.755", "O -0.460 1.535 1.895", "H -1.611 -0.948 0.430", "H -2.273 -0.679 -2.195", "H -3.810 1.083 -1.225", "H -0.863 2.619 -3.197", "H 0.620 1.747 -1.496", "H -1.001 3.451 -0.932", "H -0.064 -2.567 1.396", "H 2.554 0.145 2.532", "H 1.472 -1.087 2.132", "H 2.175 -0.152 0.905", "H 1.007 0.531 1.950", "H 1.909 -0.822 -1.202", "H 2.571 0.583 -1.220", "H 0.005 -1.369 -2.348", "H 0.056 -2.074 -0.967", "H -0.861 1.684 2.765", "H -1.101 0.952 1.405"], "saddle 1": ["O -0.191 -1.917 0.185", "Ge 1.349 -0.965 0.096", "Si 1.789 -1.258 3.147", "F 1.429 -1.139 -1.746", "F -0.556 0.580 2.562", "N -1.786 1.537 0.185", "O -2.229 -0.800 -1.351", "O -0.358 0.299 -3.168", "O -0.099 2.680 -1.789", "H -0.481 -2.048 1.101", "H 2.621 -1.742 0.431", "H 1.196 0.547 0.184", "H 1.531 -1.111 4.628", "H 3.220 -0.800 3.031", "H 1.922 -2.752 3.007", "H 0.250 -0.078 2.557", "H -2.592 2.121 0.427", "H -1.131 2.067 -0.433", "H -1.301 1.238 1.049", "H -2.096 0.687 -0.342", "H -1.555 -1.290 -0.825", "H -1.720 -0.463 -2.119", "H -0.273 0.218 -4.131", "H 0.357 -0.256 -2.786", "H -0.130 1.878 -2.363", "H 0.832 2.768 -1.535"], "the products' complex": ["O 2.431 -0.109 -0.192", "Ge 1.307 1.083 -1.007", "Si -2.796 0.292 -2.293", "F 0.710 -0.366 -2.182", "F 1.985 2.423 0.221", "N 1.210 -0.539 2.334", "O -0.334 -2.494 -1.006", "O -1.257 -1.560 1.388", "O 1.126 2.283 2.737", "H 2.421 -0.944 -0.688", "H -0.090 1.201 -0.402", "H 1.857 1.851 -2.209", "H -2.584 0.112 -0.837", "H -1.989 1.435 -2.782", "H -2.410 -0.945 -3.014", "H -4.234 0.570 -2.543", "H 1.658 -1.114 3.053", "H 1.109 0.445 2.663", "H 0.272 -0.929 2.085", "H 1.790 -0.515 1.467", "H -1.043 -2.831 -1.574", "H 0.033 -1.712 -1.489", "H -0.971 -1.899 0.501", "H -1.863 -0.831 1.185", "H 0.244 2.681 2.781", "H 1.420 2.413 1.803"], "held point 1": ["O 2.017 -2.748 1.659", "Ge 1.424 -0.990 1.457", "Si -0.955 -1.056 1.186", "F 0.082 1.780 0.091", "F 2.164 -4.193 -0.306", "N 0.626 0.543 -2.141", "O -2.377 2.111 -0.660", "O 0.695 2.630 2.477", "O -2.118 0.568 -2.909", "H 1.579 -3.209 2.394", "H 1.912 -0.271 2.730", "H 2.245 -0.567 0.232", "H -1.315 -1.014 -0.250", "H -1.426 -2.347 1.756", "H -1.603 0.054 1.920", "H 2.090 -3.605 0.500", "H 1.267 1.056 -2.754", "H 1.003 -0.396 -1.977", "H 0.504 1.055 -1.214", "H -0.315 0.475 -2.589", "H -1.450 1.997 -0.306", "H -2.957 1.722 0.011", "H 1.119 1.885 2.928", "H 0.475 2.282 1.571", "H -2.316 1.141 -2.124", "H -2.369 1.096 -3.681"], "intermediate 1": ["O 1.788 -2.507 2.204", "Ge 0.955 -0.937 1.482", "Si -1.100 -1.732 0.569", "F 0.017 1.086 0.483", "F 2.503 -4.205 0.650", "N 0.561 0.827 -2.109", "O -2.407 1.876 -0.158", "O 1.693 2.941 1.340", "O -2.165 1.152 -2.791", "H 1.262 -2.914 2.911", "H 0.899 -0.067 2.745", "H 2.092 -0.587 0.517", "H -1.123 -1.497 -0.896", "H -1.247 -3.191 0.818", "H -2.246 -1.026 1.195", "H 2.189 -3.492 1.312", "H 1.203 1.536 -2.476", "H 0.931 -0.104 -2.326", "H 0.450 0.936 -1.065", "H -0.386 0.943 -2.538", "H -1.514 1.576 0.158", "H -3.044 1.345 0.344", "H 2.387 2.455 1.810", "H 1.067 2.240 1.031", "H -2.361 1.440 -1.863", "H -2.404 1.907 -3.348"], "saddle 2": ["O -1.766 0.140 0.512", "Ge -2.254 0.654 -1.149", "Si -1.389 -2.930 -0.778", "F -2.449 2.408 -0.832", "F 0.804 3.305 0.543", "N 1.475 -0.778 -0.382", "O 2.000 -0.204 2.403", "O -0.033 1.580 1.946", "O 1.498 1.779 -1.598", "H -1.497 -0.817 0.408", "H -1.127 0.555 -2.174", "H -3.653 0.155 -1.509", "H -2.269 -3.008 -2.019", "H -2.139 -3.944 0.075", "H -0.271 -3.845 -1.262", "H -0.680 1.038 1.411", "H 0.549 -1.252 -0.453", "H 1.445 0.153 -0.863", "H 2.186 -1.370 -0.823", "H 1.240 2.398 -0.879", "H 2.867 0.166 2.638", "H 1.828 -0.891 3.067", "H 0.705 0.962 2.173", "H 0.432 2.539 1.177", "H 0.787 1.849 -2.253", "H 1.711 -0.641 0.620"], "intermediate 2": ["O 1.404 -1.092 -0.454", "Ge 0.734 -2.555 -1.216", "Si 1.280 -1.230 2.791", "F -1.065 -2.342 -1.081", "F 1.204 2.826 0.269", "N -0.892 1.476 1.472", "O -2.177 0.128 -0.678", "O 1.405 1.333 -1.543", "O -0.981 1.497 -2.737", "H 1.397 -1.132 0.577", "H 1.001 -3.819 -0.405", "H 1.011 -2.497 -2.712", "H 0.893 -2.520 3.503", "H 2.419 -0.817 3.714", "H 0.203 -0.347 3.434", "H 0.547 1.392 -2.054", "H -0.117 2.046 1.069", "H -1.391 0.970 0.707", "H -1.549 2.086 1.969", "H -1.060 0.983 -3.555", "H -3.143 0.059 -0.628", "H -1.849 -0.791 -0.778", "H 1.419 0.412 -1.152", "H 1.315 2.139 -0.584", "H -1.510 1.001 -2.065", "H -0.497 0.790 2.136"], "saddle 3": ["O 1.319 -1.054 -0.363", "Ge 0.688 -2.477 -1.188", "Si 1.370 -1.206 2.708", "F -1.128 -2.323 -1.057", "F 1.126 2.773 0.378", "N -0.962 1.494 1.457", "O -2.211 0.157 -0.740", "O 1.409 1.271 -1.424", "O -0.871 1.455 -2.745", "H 1.355 -1.124 0.832", "H 0.964 -3.776 -0.430", "H 0.939 -2.418 -2.694", "H 1.099 -2.541 3.366", "H 2.601 -0.761 3.465", "H 0.315 -0.357 3.401", "H 0.577 1.348 -1.986", "H -0.150 2.045 1.068", "H -1.449 0.989 0.684", "H -1.623 2.124 1.923", "H -0.901 0.919 -3.553", "H -3.180 0.112 -0.737", "H -1.901 -0.771 -0.818", "H 1.384 0.327 -1.016", "H 1.294 1.999 -0.575", "H -1.452 0.985 -2.097", "H -0.611 0.812 2.143"], "intermediate 3": ["O 2.062 -0.935 1.493", "Ge 0.329 0.508 1.979", "Si -1.277 -1.258 1.945", "F -1.025 1.844 2.322", "F 1.967 -1.489 -0.968", "N 1.748 0.945 -1.977", "O -2.369 2.251 0.025", "O -0.558 -1.830 -1.561", "O -1.063 0.867 -2.010", "H 2.071 -1.757 2.008", "H 1.119 0.786 3.262", "H 0.835 1.197 0.712", "H -2.333 -0.945 0.951", "H -0.664 -2.572 1.636", "H -1.900 -1.319 3.293", "H 2.034 -1.210 0.518", "H 2.164 1.653 -1.364", "H 2.146 1.040 -2.916", "H 1.935 -0.025 -1.591", "H -1.018 -0.096 -1.804", "H -1.926 2.128 0.897", "H -3.273 1.927 0.157", "H 0.412 -1.763 -1.343", "H -0.596 -2.316 -2.397", "H -1.525 1.296 -1.253", "H 0.707 1.076 -2.013"]}, "run_times": ["search by a learned potential (OrbMol-v2) plus a model of solvation (26 atoms): 809 s on 32 vCPUs (AMD EPYC).", "convergence of saddles, with the descents to their ends, by B3LYP-D4 in C-PCM water, in PySCF, 12 runs (26 atoms): 85 to 1,129 s each on 8 vCPUs (AMD EPYC, Intel Xeon).", "relaxation of the lowest candidates by B3LYP-D4 in C-PCM water, in PySCF, 5 runs (26 atoms): 218 to 497 s each on 8 vCPUs (AMD EPYC, Intel Xeon).", "vibrations by B3LYP-D4 in C-PCM water, in PySCF, 10 runs (17 to 26 atoms): 161 to 843 s each on 16 vCPUs (AMD EPYC, Intel Xeon).", "def2-TZVPD single points in PySCF, in four functionals in SMD water, and in ωB97M-V also in C-PCM and a vacuum, 15 runs (2 to 26 atoms): 11 to 1,030 s each on 4 vCPUs (AMD EPYC, Intel Xeon).", "search by a learned potential (OrbMol-v2) plus a model of solvation, 4 runs (2 to 9 atoms): 11 to 30 s each on 4 vCPUs (AMD EPYC).", "relaxation of the lowest candidates by B3LYP-D4 in C-PCM water, in PySCF, 5 runs (2 to 17 atoms): 12 to 150 s each on 4 vCPUs (AMD EPYC).", "vibrations by B3LYP-D4 in C-PCM water, in PySCF, 4 runs (2 to 9 atoms): 7 to 107 s each on 4 vCPUs (AMD EPYC).", "search by a learned potential (OrbMol-v2) plus a model of solvation (17 atoms): 483 s on 16 vCPUs (AMD EPYC)."]}